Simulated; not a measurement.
{"material": "amorphous SiO₂/largely crystalline HfO₂ with an oxide layer of 75% V and 25% Ti", "family": "dipole layers between amorphous silica and largely crystalline hafnia", "design": {"dopant": "V", "codopant": "Ti", "share": 25}, "added_cations_1e14_per_cm2": {"Ti": 1.81, "V": 5.44}, "method": "Learned potentials made this structure. NEP89 quenched the two films, and PET-MAD relaxed them, and then, with every mass set to 25 u, melted the middle of the stack at 5000 K, held it at 3200 K for 4.5 ps, cooled it to 1400 K in 9 ps and then to 100 K, and relaxed it. r²SCAN at 500 eV (PAW, Γ point, dipole correction) then relaxed it for up to 12 steps, towards 0.12 eV/Å. Atoms tagged 0 stayed where the potentials put them, and those tagged 2 moved as one body. The undoped stacks' and crystalline oxides' values were calculated beforehand in the DFT code, with the same PAW files. A threshold shift is the vacuum step of a blank, which is the same stack with a layer of HfO₂, less this stack's.", "check_against_measurements": "This method missed its check: for six elements, differences between mean shifts were 0.32 V off, where 0.25 was allowed and predicting no change gives 0.44. That supports a large change's direction, and not its size. The other quantities are unchecked. Measured with Ti alone, in other stacks: about +0.25 V for 1 nm of its oxide (Maeng et al., Applied Physics Letters 96, 082905, 2010). No measured shift was compared for V.", "limits": "There is no silicon channel, gate metal or fixed charge, and the layer was put at the interface by hand. The potentials have no explicit long-range electrostatics. PET-MAD's energies favour large dipoles more than r²SCAN's do, so it probably exaggerates differences between layers. The slab's free faces can set its gap. The melt's height is fixed by an assumed volume for each oxide, which the added thickness mostly repeats.", "note": "This is one small glass. Its step scatters from glass to glass by 0.6 to 1.2 V, depending on the layer, so only the mean of many is a prediction. A state's shares are as the DFT code divides it among the atoms, and another division would give other shares.", "zero_of_the_shifts": "The blank only adds HfO₂ to HfO₂, which should shift nothing, yet its vacuum step lies 0.26 ± 0.05 V from that of the stack with no layer, for an unknown cause. So the zero of these shifts is unsure by about that much, and those from the blank were mostly more negative than the measured ones. This layer's mean shift is negative from the blank and positive from the stack with no layer, so the calculation doesn't show which way it moves a threshold.", "threshold_shift_of_all_cells_V": {"mean": -0.222, "standard_error": 0.061, "cells": 125, "mean_from_the_stack_with_no_layer": 0.061}, "r2SCAN": {"vacuum_step_hafnia_less_silica_eV": -0.987, "slab_gap_eV": 2.117, "highest_filled_state_shares": {"O": 0.92, "Si": 0.0, "Hf": 0.05, "Ti": 0.01, "V": 0.01}, "lowest_empty_state_shares": {"O": 0.28, "Si": 0.02, "Hf": 0.02, "Ti": 0.0, "V": 0.68}, "threshold_shift_V": -0.606, "largest_force_left_eV_per_angstrom": 0.108, "dopants": {"Ti": {"effective_coordination_number": 4.54, "oxygen_bond_angstrom": 1.877, "share_of_its_oxygens_on_Si": 0.1, "share_of_its_oxygens_on_Hf": 0.7}, "V": {"effective_coordination_number": 3.85, "oxygen_bond_angstrom": 1.703, "share_of_its_oxygens_on_Si": 0.22, "share_of_its_oxygens_on_Hf": 0.61}}, "Si_O_Si_bridges": 43, "oxygens_on_one_Si": 10, "O_O_bonds": 0}, "structure_from_the_learned_potentials": {"cell_angstrom": [10.5, 10.5, 30.0], "elements": "O O O Si O Si O Si O O O Si Si O Si O Si O O Si O O O Si Si O O O Si Si O Si O Si O Si O Si O Si O O Si O Si O O O O Si O O O O O O O O O O Si O Si O Si O O O O O Si O O O O O Hf O Hf Hf Hf Hf O O O O Hf O O Hf O O Hf O O Hf O O Hf O O O Hf O O O O Hf O Hf Hf O O O Hf O Hf O Hf O Hf O O Hf O O O O O O O O O O Hf Hf O Hf O Hf O O Hf O O O Ti V O O O V O O O O V O O Ti O O O V V O O O O V O", "tags": "000101100101110000010110110111000110101010011011010010101100001101010001111121112211212122222212221121112121221222111212111222212112112122122112111111111111111111111111111", "positions_angstrom": [[5.747, 2.725, 7.796], [1.735, 3.892, 5.827], [0.318, 4.396, 7.974], [6.164, 3.175, 9.265], [6.294, 5.914, 7.656], [6.894, 6.566, 20.923], [1.737, 3.664, 10.016], [0.259, 4.372, 6.346], [9.318, 0.576, 5.566], [2.926, 6.91, 16.692], [5.131, 6.697, 5.56], [9.709, 8.889, 11.545], [0.749, 4.847, 9.469], [9.482, 2.788, 12.105], [8.843, 1.992, 6.226], [10.344, 5.91, 5.943], [7.461, 5.685, 8.758], [9.013, 8.357, 6.206], [1.593, 8.544, 7.93], [6.81, 8.065, 10.688], [6.5, 4.325, 5.605], [5.726, 8.918, 9.825], [9.935, 10.408, 12.23], [5.953, 2.95, 6.207], [1.556, 7.961, 9.468], [3.576, 3.097, 11.804], [3.918, 0.04, 8.792], [10.052, 4.912, 10.61], [10.162, 4.262, 12.12], [4.255, 8.957, 9.134], [9.634, 3.344, 5.736], [9.035, 6.769, 6.408], [1.346, 0.962, 8.598], [2.004, 3.016, 11.504], [2.685, 1.465, 14.146], [6.416, 5.857, 6.027], [0.374, 8.564, 10.445], [2.049, 9.017, 6.447], [6.203, 1.863, 10.225], [10.226, 0.905, 8.629], [7.116, 6.588, 10.067], [4.352, 7.884, 7.899], [3.193, 3.701, 6.555], [1.406, 6.342, 9.415], [4.797, 4.095, 11.53], [0.735, 9.336, 5.59], [6.073, 7.904, 12.14], [2.205, 4.38, 17.368], [9.304, 1.963, 7.795], [6.244, 1.774, 11.879], [8.743, 6.346, 7.98], [9.842, 10.011, 7.902], [7.671, 1.07, 12.124], [4.4, 3.028, 5.642], [8.235, 8.842, 10.845], [3.531, 5.275, 7.036], [5.082, 4.191, 9.938], [1.462, 1.528, 11.794], [7.236, 1.981, 5.891], [2.794, 10.474, 6.554], [9.833, 9.723, 6.302], [7.792, 6.409, 5.452], [9.184, 1.278, 11.614], [6.062, 3.37, 12.278], [3.943, 6.858, 6.662], [9.558, 1.088, 10.073], [7.516, 4.09, 9.075], [1.223, 4.055, 12.495], [2.828, 7.73, 5.849], [3.059, 2.506, 7.678], [2.815, 0.906, 7.907], [5.17, 0.91, 12.733], [6.011, 7.976, 20.831], [9.352, 8.375, 17.359], [6.342, 7.547, 16.808], [0.966, 10.354, 19.462], [0.535, 5.616, 24.118], [4.548, 5.504, 18.676], [7.654, 1.507, 20.481], [0.41, 1.645, 20.324], [2.286, 8.28, 23.013], [7.534, 5.616, 24.118], [1.512, 9.524, 13.926], [5.855, 2.941, 20.909], [7.535, 6.869, 22.534], [2.339, 8.041, 20.95], [9.284, 8.28, 23.016], [6.71, 4.356, 17.292], [7.532, 4.145, 22.73], [5.781, 3.029, 23.02], [0.533, 9.395, 22.73], [9.282, 4.468, 24.545], [7.535, 0.364, 24.124], [7.532, 1.618, 22.542], [0.916, 7.894, 18.884], [0.534, 0.363, 24.124], [5.788, 9.717, 24.545], [2.284, 4.466, 24.547], [3.872, 6.65, 20.425], [7.54, 9.167, 18.947], [7.537, 9.397, 22.726], [0.343, 2.573, 18.586], [6.211, 4.3, 19.307], [3.663, 0.105, 19.316], [5.779, 1.661, 24.496], [3.876, 7.432, 14.007], [2.282, 6.909, 24.485], [0.711, 6.635, 20.418], [5.784, 6.912, 24.487], [4.033, 5.616, 24.116], [4.15, 1.774, 20.276], [4.03, 4.143, 22.727], [9.282, 9.715, 24.548], [9.285, 1.659, 24.496], [7.657, 9.081, 16.868], [8.481, 6.728, 15.224], [6.668, 5.839, 16.008], [2.281, 1.656, 24.498], [9.682, 9.123, 19.191], [5.781, 4.471, 24.542], [2.496, 8.441, 15.323], [9.052, 0.458, 17.215], [2.356, 5.482, 20.456], [2.282, 3.026, 23.022], [0.534, 6.868, 22.532], [4.034, 6.869, 22.532], [2.286, 9.714, 24.543], [4.645, 5.075, 15.96], [9.286, 6.91, 24.49], [7.647, 5.826, 19.738], [4.01, 8.139, 18.988], [0.534, 1.616, 22.54], [9.207, 0.319, 20.302], [10.309, 1.269, 14.637], [9.282, 3.028, 23.021], [6.184, 2.09, 17.146], [4.031, 1.617, 22.54], [5.787, 8.28, 23.013], [2.298, 2.418, 20.809], [4.036, 0.364, 24.123], [4.038, 9.396, 22.729], [9.261, 2.78, 20.964], [5.54, 9.491, 19.198], [0.534, 4.143, 22.73], [7.707, 2.221, 15.75], [0.743, 7.089, 14.875], [1.098, 0.682, 13.497], [9.784, 6.739, 14.15], [4.083, 9.848, 14.94], [4.419, 5.587, 12.015], [6.049, 0.095, 17.492], [3.544, 5.437, 17.169], [9.66, 7.884, 12.811], [6.191, 5.942, 14.012], [4.777, 2.73, 18.564], [5.874, 0.414, 20.537], [4.277, 0.893, 14.323], [9.493, 7.936, 20.824], [4.984, 1.9, 15.467], [2.33, 9.204, 18.802], [7.368, 2.524, 18.819], [9.987, 4.336, 16.672], [3.022, 8.395, 10.068], [8.85, 0.96, 15.642], [5.097, 6.784, 13.088], [2.248, 9.425, 17.021], [7.969, 10.105, 15.077], [5.616, 5.533, 21.024], [9.566, 5.21, 13.275], [0.455, 4.176, 17.933], [10.452, 5.25, 19.176]]}, "structure_after_r2SCAN": {"cell_angstrom": [10.5, 10.5, 30.0], "elements": "O O O Si O Si O Si O O O Si Si O Si O Si O O Si O O O Si Si O O O Si Si O Si O Si O Si O Si O Si O O Si O Si O O O O Si O O O O O O O O O O Si O Si O Si O O O O O Si O O O O O Hf O Hf Hf Hf Hf O O O O Hf O O Hf O O Hf O O Hf O O Hf O O O Hf O O O O Hf O Hf Hf O O O Hf O Hf O Hf O Hf O O Hf O O O O O O O O O O Hf Hf O Hf O Hf O O Hf O O O Ti V O O O V O O O O V O O Ti O O O V V O O O O V O", "tags": "000101100101110000010110110111000110101010011011010010101100001101010001111121112211212122222212221121112121221222111212111222212112112122122112111111111111111111111111111", "positions_angstrom": [[5.747, 2.725, 7.796], [1.735, 3.892, 5.827], [0.318, 4.396, 7.974], [6.192, 3.157, 9.255], [6.294, 5.914, 7.656], [7.486, 6.516, 20.669], [1.854, 3.698, 9.983], [0.259, 4.372, 6.346], [9.318, 0.576, 5.566], [3.24, 6.826, 16.56], [5.131, 6.697, 5.56], [9.801, 8.902, 11.492], [0.81, 4.841, 9.456], [9.602, 2.76, 12.14], [8.843, 1.992, 6.226], [10.344, 5.91, 5.943], [7.461, 5.685, 8.758], [9.013, 8.357, 6.206], [1.593, 8.544, 7.93], [6.893, 8.118, 10.621], [6.5, 4.325, 5.605], [5.804, 8.946, 9.741], [10.067, 10.392, 12.189], [5.953, 2.95, 6.207], [1.622, 7.952, 9.455], [3.683, 3.142, 11.841], [3.918, 0.04, 8.792], [10.133, 4.869, 10.614], [10.271, 4.233, 12.128], [4.298, 8.968, 9.122], [9.634, 3.344, 5.736], [9.035, 6.769, 6.408], [1.346, 0.962, 8.598], [2.135, 3.037, 11.462], [2.937, 1.469, 14.11], [6.416, 5.857, 6.027], [0.45, 8.583, 10.397], [2.049, 9.017, 6.447], [6.307, 1.833, 10.182], [10.226, 0.905, 8.629], [7.148, 6.608, 10.059], [4.352, 7.884, 7.899], [3.193, 3.701, 6.555], [1.455, 6.338, 9.396], [4.924, 4.095, 11.545], [0.735, 9.336, 5.59], [6.175, 8.018, 12.079], [2.707, 4.232, 17.107], [9.304, 1.963, 7.795], [6.376, 1.753, 11.824], [8.743, 6.346, 7.98], [9.842, 10.011, 7.902], [7.787, 1.053, 12.12], [4.4, 3.028, 5.642], [8.331, 8.865, 10.781], [3.531, 5.275, 7.036], [5.12, 4.163, 9.941], [1.656, 1.516, 11.68], [7.236, 1.981, 5.891], [2.794, 10.474, 6.554], [9.833, 9.723, 6.302], [7.792, 6.409, 5.452], [9.301, 1.263, 11.634], [6.2, 3.343, 12.238], [3.943, 6.858, 6.662], [9.606, 1.111, 10.077], [7.516, 4.09, 9.075], [1.334, 4.032, 12.474], [2.828, 7.73, 5.849], [3.059, 2.506, 7.678], [2.815, 0.906, 7.907], [5.282, 0.863, 12.61], [6.607, 7.922, 20.57], [10.047, 8.427, 17.08], [6.76, 7.518, 16.777], [1.545, 10.306, 19.293], [1.121, 5.57, 23.864], [5.034, 5.426, 18.434], [8.231, 1.49, 20.223], [0.988, 1.608, 20.089], [2.872, 8.234, 22.759], [8.12, 5.571, 23.864], [1.821, 9.462, 13.774], [6.435, 2.888, 20.656], [8.121, 6.823, 22.28], [2.919, 8.011, 20.684], [9.87, 8.234, 22.762], [7.17, 4.311, 17.036], [8.119, 4.099, 22.476], [6.367, 2.983, 22.766], [1.12, 9.349, 22.476], [9.869, 4.423, 24.291], [8.122, 0.318, 23.87], [8.118, 1.572, 22.288], [1.462, 7.832, 18.678], [1.12, 0.318, 23.87], [6.375, 9.671, 24.291], [2.87, 4.421, 24.294], [4.447, 6.593, 20.185], [8.145, 9.068, 18.662], [8.123, 9.352, 22.473], [0.84, 2.482, 18.311], [6.748, 4.249, 19.052], [4.251, 0.019, 19.097], [6.365, 1.615, 24.242], [4.252, 7.388, 14.066], [2.868, 6.863, 24.232], [1.267, 6.565, 20.176], [6.37, 6.866, 24.234], [4.619, 5.57, 23.862], [4.733, 1.685, 20.046], [4.617, 4.097, 22.474], [9.868, 9.67, 24.294], [9.872, 1.613, 24.242], [8.273, 8.923, 16.599], [8.803, 6.952, 15.226], [7.012, 5.857, 15.868], [2.868, 1.611, 24.245], [10.246, 9.084, 18.968], [6.368, 4.425, 24.288], [2.801, 8.41, 15.228], [9.441, 0.464, 16.996], [2.921, 5.44, 20.235], [2.868, 2.98, 22.769], [1.12, 6.822, 22.279], [4.62, 6.823, 22.278], [2.873, 9.668, 24.289], [5.052, 5.1, 15.721], [9.873, 6.864, 24.236], [8.22, 5.761, 19.476], [4.579, 8.066, 18.743], [1.12, 1.57, 22.287], [9.767, 0.289, 20.042], [10.691, 1.32, 14.479], [9.868, 2.983, 22.768], [6.681, 1.981, 16.939], [4.617, 1.572, 22.287], [6.373, 8.234, 22.76], [2.879, 2.36, 20.548], [4.622, 0.318, 23.869], [4.625, 9.35, 22.475], [9.842, 2.75, 20.704], [6.135, 9.404, 18.905], [1.12, 4.098, 22.477], [8.068, 2.159, 15.427], [1.043, 7.042, 14.68], [1.436, 0.641, 13.375], [10.036, 6.754, 14.068], [4.386, 9.819, 14.838], [4.642, 5.601, 12.036], [6.608, -0.001, 17.211], [3.966, 5.38, 16.973], [9.822, 7.856, 12.722], [6.665, 6.015, 13.833], [5.31, 2.663, 18.342], [6.489, 0.346, 20.23], [4.529, 0.872, 14.254], [10.048, 7.869, 20.583], [5.334, 1.86, 15.342], [2.894, 9.132, 18.669], [7.908, 2.496, 18.549], [10.475, 4.263, 16.402], [3.083, 8.384, 10.063], [9.237, 0.922, 15.417], [5.411, 6.784, 13.054], [2.694, 9.41, 16.884], [8.484, 9.998, 14.828], [6.198, 5.487, 20.771], [9.688, 5.207, 13.278], [0.947, 4.079, 17.66], [11.026, 5.191, 18.898]]}, "run_times": ["melt and quench of 2 cells with the learned potential PET-MAD, 64 runs (171 atoms): 2,806 to 5,474 s each on 4 vCPUs (AMD EPYC, Intel Xeon).", "r²SCAN relaxation, 127 runs (171 atoms): 115 to 875 s each on 16 vCPUs (AMD EPYC, Intel Xeon).", "HSE06 single point, 4 runs (171 atoms): 516 to 1,240 s each on 16 vCPUs (AMD EPYC, Intel Xeon)."]}